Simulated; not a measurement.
{"series": "A molecule breaks one of a surface atom's bonds (the proton's relay: none; the surface: amorphous SiO₂ with 4.1 OH per nm²; the site: 1; the bond: to *O (a back bond); the atom's end groups: (OH); the atom's bonds to the solid: 3)", "what_changes": "the etchant", "about": "These values are gathered from the members' own records, and the series may have further members that aren't given here. A pair of members is compared in the methods that have both. The methods disagree on it if two put it in opposite orders, each by more than any stated margin, and it's otherwise too close to tell if one is within that margin. Signs are counted likewise. A percentage is null where the mean size is within the margin. Agreement between methods doesn't show that they're right.", "quantities": [{"quantity": "the barrier from the lowest earlier minimum on the surface to the saddle, in eV", "methods_and_checks": ["Plane-wave PAW DFT on slabs in VASP 6.6.1, with no zero-point terms. A learned potential proposed the structures, r²SCAN+rVV10 converged them, and any other method is a single point on those. Where 17 saddles from the same search were set against experiments, mostly for small molecules on silicon and metals, r²SCAN+rVV10's energy from the gas was off by 0.38 eV on average (70% of their mean size), and too low in 16. Against seven measured activation energies of eliminations from silanes, halodisilanes and germanes in the gas, r²SCAN+rVV10 with zero-point terms was off by 0.18 eV on average (8%), and missed our mark on the changes between like reactions (0.28 eV off, or about 100% of their mean size). On those molecules ωB97M-V (7%) and CCSD(T) (5%) met our marks. The highest step of one atom's removal didn't predict the measured activation energies of eight whole etches of Si and SiO₂, and missed our mark. Three of those, all by halogens or their atoms, had a stage for which no path to a stable product was found, and the other five were off by 0.8 eV on average (about 80%). These checks, and any counts of repeated searches, are from calculations in our DFT code, another code. The quickest 26 of 28 steps that were searched afresh in both codes had the same sort of outcome, though in one a search found only a part of the path. Their r²SCAN+rVV10 barriers and other energies differed by a mean 0.018 eV (under 2%), and by at most 0.05 eV but for two reaction energies (0.13 and 0.28 eV), whose searches probably found different products. The other 2 weren't compared. RPBE has no dispersion term, so can put a state that dispersion binds, as it does a large adsorbed molecule, far too high. The methods' agreement is therefore also counted without it. A value “on a cluster” is a hybrid's on the slab, corrected to the named method on a cluster that is cut from it, and so isn't independent of that hybrid's."], "members": [{"member": "HCOOH", "note": "Its own record lists a doubt. Its saddle is very loose, or another motion's.", "r²SCAN+rVV10": 1.38, "CCSD(T) on a cluster": 1.48, "HSE06-D3(BJ)": 1.5, "rev-vdW-DF2": 1.41, "RPBE": 1.53, "ωB97M-V on a cluster": 1.44}, {"member": "H₃PO₄", "note": "Its own record lists a doubt.", "r²SCAN+rVV10": 1.11, "CCSD(T) on a cluster": 1.18, "HSE06-D3(BJ)": 1.19, "rev-vdW-DF2": 1.07, "RPBE": 0.92, "ωB97M-V on a cluster": 1.12}], "agreement": {"margin": 0.03, "all methods but CCSD(T) on a cluster and RPBE and ωB97M-V on a cluster": {"on_each_member's_sign": {"agree": 2, "disagree": 0}, "on_each_pair's_order": {"agree": 1, "disagree": 0}}, "all methods": {"on_each_member's_sign": {"agree": 2, "disagree": 0}, "on_each_pair's_order": {"agree": 1, "disagree": 0}}, "HSE06-D3(BJ) against r²SCAN+rVV10": {"on_each_member's_sign": {"agree": 2, "disagree": 0}, "on_each_pair's_order": {"agree": 1, "disagree": 0}, "mean_difference": 0.1, "mean_absolute_difference_as_percent_of_the_mean_size": 8.0, "mean_absolute_difference_in_changes_between_members_as_percent_of_their_mean_size": 14.8}, "rev-vdW-DF2 against r²SCAN+rVV10": {"on_each_member's_sign": {"agree": 2, "disagree": 0}, "on_each_pair's_order": {"agree": 1, "disagree": 0}, "mean_difference": -0.005, "mean_absolute_difference_as_percent_of_the_mean_size": 2.8, "mean_absolute_difference_in_changes_between_members_as_percent_of_their_mean_size": 25.9}, "CCSD(T) on a cluster against r²SCAN+rVV10": {"on_each_member's_sign": {"agree": 2, "disagree": 0}, "on_each_pair's_order": {"agree": 1, "disagree": 0}, "mean_difference": 0.085, "mean_absolute_difference_as_percent_of_the_mean_size": 6.8, "mean_absolute_difference_in_changes_between_members_as_percent_of_their_mean_size": 11.1}, "RPBE against r²SCAN+rVV10": {"on_each_member's_sign": {"agree": 2, "disagree": 0}, "on_each_pair's_order": {"agree": 1, "disagree": 0}, "mean_difference": -0.02, "mean_absolute_difference_as_percent_of_the_mean_size": 13.7, "mean_absolute_difference_in_changes_between_members_as_percent_of_their_mean_size": 125.9}, "ωB97M-V on a cluster against r²SCAN+rVV10": {"on_each_member's_sign": {"agree": 2, "disagree": 0}, "on_each_pair's_order": {"agree": 1, "disagree": 0}, "mean_difference": 0.035, "mean_absolute_difference_as_percent_of_the_mean_size": 2.8, "mean_absolute_difference_in_changes_between_members_as_percent_of_their_mean_size": 18.5}}}, {"quantity": "the largest rise on the whole way from the reactants to the products, any desorption included, in eV", "methods_and_checks": ["Plane-wave PAW DFT on slabs in VASP 6.6.1, with no zero-point terms. A learned potential proposed the structures, r²SCAN+rVV10 converged them, and any other method is a single point on those. Where 17 saddles from the same search were set against experiments, mostly for small molecules on silicon and metals, r²SCAN+rVV10's energy from the gas was off by 0.38 eV on average (70% of their mean size), and too low in 16. Against seven measured activation energies of eliminations from silanes, halodisilanes and germanes in the gas, r²SCAN+rVV10 with zero-point terms was off by 0.18 eV on average (8%), and missed our mark on the changes between like reactions (0.28 eV off, or about 100% of their mean size). On those molecules ωB97M-V (7%) and CCSD(T) (5%) met our marks. The highest step of one atom's removal didn't predict the measured activation energies of eight whole etches of Si and SiO₂, and missed our mark. Three of those, all by halogens or their atoms, had a stage for which no path to a stable product was found, and the other five were off by 0.8 eV on average (about 80%). These checks, and any counts of repeated searches, are from calculations in our DFT code, another code. The quickest 26 of 28 steps that were searched afresh in both codes had the same sort of outcome, though in one a search found only a part of the path. Their r²SCAN+rVV10 barriers and other energies differed by a mean 0.018 eV (under 2%), and by at most 0.05 eV but for two reaction energies (0.13 and 0.28 eV), whose searches probably found different products. The other 2 weren't compared. RPBE has no dispersion term, so can put a state that dispersion binds, as it does a large adsorbed molecule, far too high. The methods' agreement is therefore also counted without it. A value “on a cluster” is a hybrid's on the slab, corrected to the named method on a cluster that is cut from it, and so isn't independent of that hybrid's."], "members": [{"member": "HCOOH", "note": "Its own record lists a doubt. Its saddle is very loose, or another motion's.", "r²SCAN+rVV10": 1.38, "CCSD(T) on a cluster": 1.48, "HSE06-D3(BJ)": 1.5, "rev-vdW-DF2": 1.41, "RPBE": 1.53, "ωB97M-V on a cluster": 1.44}, {"member": "H₃PO₄", "note": "Its own record lists a doubt.", "r²SCAN+rVV10": 1.11, "CCSD(T) on a cluster": 1.18, "HSE06-D3(BJ)": 1.19, "rev-vdW-DF2": 1.07, "RPBE": 0.92, "ωB97M-V on a cluster": 1.12}], "agreement": {"margin": 0.03, "all methods but CCSD(T) on a cluster and RPBE and ωB97M-V on a cluster": {"on_each_member's_sign": {"agree": 2, "disagree": 0}, "on_each_pair's_order": {"agree": 1, "disagree": 0}}, "all methods": {"on_each_member's_sign": {"agree": 2, "disagree": 0}, "on_each_pair's_order": {"agree": 1, "disagree": 0}}, "HSE06-D3(BJ) against r²SCAN+rVV10": {"on_each_member's_sign": {"agree": 2, "disagree": 0}, "on_each_pair's_order": {"agree": 1, "disagree": 0}, "mean_difference": 0.1, "mean_absolute_difference_as_percent_of_the_mean_size": 8.0, "mean_absolute_difference_in_changes_between_members_as_percent_of_their_mean_size": 14.8}, "rev-vdW-DF2 against r²SCAN+rVV10": {"on_each_member's_sign": {"agree": 2, "disagree": 0}, "on_each_pair's_order": {"agree": 1, "disagree": 0}, "mean_difference": -0.005, "mean_absolute_difference_as_percent_of_the_mean_size": 2.8, "mean_absolute_difference_in_changes_between_members_as_percent_of_their_mean_size": 25.9}, "CCSD(T) on a cluster against r²SCAN+rVV10": {"on_each_member's_sign": {"agree": 2, "disagree": 0}, "on_each_pair's_order": {"agree": 1, "disagree": 0}, "mean_difference": 0.085, "mean_absolute_difference_as_percent_of_the_mean_size": 6.8, "mean_absolute_difference_in_changes_between_members_as_percent_of_their_mean_size": 11.1}, "RPBE against r²SCAN+rVV10": {"on_each_member's_sign": {"agree": 2, "disagree": 0}, "on_each_pair's_order": {"agree": 1, "disagree": 0}, "mean_difference": -0.02, "mean_absolute_difference_as_percent_of_the_mean_size": 13.7, "mean_absolute_difference_in_changes_between_members_as_percent_of_their_mean_size": 125.9}, "ωB97M-V on a cluster against r²SCAN+rVV10": {"on_each_member's_sign": {"agree": 2, "disagree": 0}, "on_each_pair's_order": {"agree": 1, "disagree": 0}, "mean_difference": 0.035, "mean_absolute_difference_as_percent_of_the_mean_size": 2.8, "mean_absolute_difference_in_changes_between_members_as_percent_of_their_mean_size": 18.5}}}, {"quantity": "the saddle's energy from the gas, in eV", "methods_and_checks": ["Plane-wave PAW DFT on slabs in VASP 6.6.1, with no zero-point terms. A learned potential proposed the structures, r²SCAN+rVV10 converged them, and any other method is a single point on those. Where 17 saddles from the same search were set against experiments, mostly for small molecules on silicon and metals, r²SCAN+rVV10's energy from the gas was off by 0.38 eV on average (70% of their mean size), and too low in 16. Against seven measured activation energies of eliminations from silanes, halodisilanes and germanes in the gas, r²SCAN+rVV10 with zero-point terms was off by 0.18 eV on average (8%), and missed our mark on the changes between like reactions (0.28 eV off, or about 100% of their mean size). On those molecules ωB97M-V (7%) and CCSD(T) (5%) met our marks. The highest step of one atom's removal didn't predict the measured activation energies of eight whole etches of Si and SiO₂, and missed our mark. Three of those, all by halogens or their atoms, had a stage for which no path to a stable product was found, and the other five were off by 0.8 eV on average (about 80%). These checks, and any counts of repeated searches, are from calculations in our DFT code, another code. The quickest 26 of 28 steps that were searched afresh in both codes had the same sort of outcome, though in one a search found only a part of the path. Their r²SCAN+rVV10 barriers and other energies differed by a mean 0.018 eV (under 2%), and by at most 0.05 eV but for two reaction energies (0.13 and 0.28 eV), whose searches probably found different products. The other 2 weren't compared. RPBE has no dispersion term, so can put a state that dispersion binds, as it does a large adsorbed molecule, far too high. The methods' agreement is therefore also counted without it. A value “on a cluster” is a hybrid's on the slab, corrected to the named method on a cluster that is cut from it, and so isn't independent of that hybrid's."], "members": [{"member": "HCOOH", "note": "Its own record lists a doubt. Its saddle is very loose, or another motion's.", "r²SCAN+rVV10": 0.45, "CCSD(T) on a cluster": 0.58, "HSE06-D3(BJ)": 0.59, "rev-vdW-DF2": 0.54, "RPBE": 1.23, "ωB97M-V on a cluster": 0.54}, {"member": "H₃PO₄", "note": "Its own record lists a doubt.", "r²SCAN+rVV10": -0.36, "CCSD(T) on a cluster": -0.25, "HSE06-D3(BJ)": -0.32, "rev-vdW-DF2": -0.32, "RPBE": 0.64, "ωB97M-V on a cluster": -0.33}], "agreement": {"margin": 0.03, "all methods but CCSD(T) on a cluster and RPBE and ωB97M-V on a cluster": {"on_each_member's_sign": {"agree": 2, "disagree": 0}, "on_each_pair's_order": {"agree": 1, "disagree": 0}}, "all methods": {"on_each_member's_sign": {"agree": 1, "disagree": 1}, "on_each_pair's_order": {"agree": 1, "disagree": 0}}, "HSE06-D3(BJ) against r²SCAN+rVV10": {"on_each_member's_sign": {"agree": 2, "disagree": 0}, "on_each_pair's_order": {"agree": 1, "disagree": 0}, "mean_difference": 0.09, "mean_absolute_difference_as_percent_of_the_mean_size": 22.2, "mean_absolute_difference_in_changes_between_members_as_percent_of_their_mean_size": 12.3}, "rev-vdW-DF2 against r²SCAN+rVV10": {"on_each_member's_sign": {"agree": 2, "disagree": 0}, "on_each_pair's_order": {"agree": 1, "disagree": 0}, "mean_difference": 0.065, "mean_absolute_difference_as_percent_of_the_mean_size": 16.0, "mean_absolute_difference_in_changes_between_members_as_percent_of_their_mean_size": 6.2}, "CCSD(T) on a cluster against r²SCAN+rVV10": {"on_each_member's_sign": {"agree": 2, "disagree": 0}, "on_each_pair's_order": {"agree": 1, "disagree": 0}, "mean_difference": 0.12, "mean_absolute_difference_as_percent_of_the_mean_size": 29.6, "mean_absolute_difference_in_changes_between_members_as_percent_of_their_mean_size": 2.5}, "RPBE against r²SCAN+rVV10": {"on_each_member's_sign": {"agree": 1, "disagree": 1}, "on_each_pair's_order": {"agree": 1, "disagree": 0}, "mean_difference": 0.89, "mean_absolute_difference_as_percent_of_the_mean_size": 219.8, "mean_absolute_difference_in_changes_between_members_as_percent_of_their_mean_size": 27.2}, "ωB97M-V on a cluster against r²SCAN+rVV10": {"on_each_member's_sign": {"agree": 2, "disagree": 0}, "on_each_pair's_order": {"agree": 1, "disagree": 0}, "mean_difference": 0.06, "mean_absolute_difference_as_percent_of_the_mean_size": 14.8, "mean_absolute_difference_in_changes_between_members_as_percent_of_their_mean_size": 7.4}}}, {"quantity": "the adsorption energy, in eV", "methods_and_checks": ["Plane-wave PAW DFT on slabs in VASP 6.6.1, with no zero-point terms. A learned potential proposed the structures, r²SCAN+rVV10 converged them, and any other method is a single point on those. Where 17 saddles from the same search were set against experiments, mostly for small molecules on silicon and metals, r²SCAN+rVV10's energy from the gas was off by 0.38 eV on average (70% of their mean size), and too low in 16. Against seven measured activation energies of eliminations from silanes, halodisilanes and germanes in the gas, r²SCAN+rVV10 with zero-point terms was off by 0.18 eV on average (8%), and missed our mark on the changes between like reactions (0.28 eV off, or about 100% of their mean size). On those molecules ωB97M-V (7%) and CCSD(T) (5%) met our marks. The highest step of one atom's removal didn't predict the measured activation energies of eight whole etches of Si and SiO₂, and missed our mark. Three of those, all by halogens or their atoms, had a stage for which no path to a stable product was found, and the other five were off by 0.8 eV on average (about 80%). These checks, and any counts of repeated searches, are from calculations in our DFT code, another code. The quickest 26 of 28 steps that were searched afresh in both codes had the same sort of outcome, though in one a search found only a part of the path. Their r²SCAN+rVV10 barriers and other energies differed by a mean 0.018 eV (under 2%), and by at most 0.05 eV but for two reaction energies (0.13 and 0.28 eV), whose searches probably found different products. The other 2 weren't compared. RPBE has no dispersion term, so can put a state that dispersion binds, as it does a large adsorbed molecule, far too high. The methods' agreement is therefore also counted without it. A value “on a cluster” is a hybrid's on the slab, corrected to the named method on a cluster that is cut from it, and so isn't independent of that hybrid's."], "members": [{"member": "HCOOH", "note": "Its own record lists a doubt.", "r²SCAN+rVV10": -0.93, "CCSD(T) on a cluster": -0.9, "HSE06-D3(BJ)": -0.91, "rev-vdW-DF2": -0.87, "RPBE": -0.3, "ωB97M-V on a cluster": -0.9}, {"member": "H₃PO₄", "note": "Its own record lists a doubt.", "r²SCAN+rVV10": -1.47, "CCSD(T) on a cluster": -1.43, "HSE06-D3(BJ)": -1.5, "rev-vdW-DF2": -1.38, "RPBE": -0.28, "ωB97M-V on a cluster": -1.44}], "agreement": {"margin": 0.03, "all methods but CCSD(T) on a cluster and RPBE and ωB97M-V on a cluster": {"on_each_member's_sign": {"agree": 2, "disagree": 0}, "on_each_pair's_order": {"agree": 1, "disagree": 0}}, "all methods": {"on_each_member's_sign": {"agree": 2, "disagree": 0}, "on_each_pair's_order": {"agree": 0, "disagree": 0, "too_close_to_tell": 1}}, "HSE06-D3(BJ) against r²SCAN+rVV10": {"on_each_member's_sign": {"agree": 2, "disagree": 0}, "on_each_pair's_order": {"agree": 1, "disagree": 0}, "mean_difference": -0.005, "mean_absolute_difference_as_percent_of_the_mean_size": 2.1, "mean_absolute_difference_in_changes_between_members_as_percent_of_their_mean_size": 9.3}, "rev-vdW-DF2 against r²SCAN+rVV10": {"on_each_member's_sign": {"agree": 2, "disagree": 0}, "on_each_pair's_order": {"agree": 1, "disagree": 0}, "mean_difference": 0.075, "mean_absolute_difference_as_percent_of_the_mean_size": 6.3, "mean_absolute_difference_in_changes_between_members_as_percent_of_their_mean_size": 5.6}, "CCSD(T) on a cluster against r²SCAN+rVV10": {"on_each_member's_sign": {"agree": 2, "disagree": 0}, "on_each_pair's_order": {"agree": 1, "disagree": 0}, "mean_difference": 0.035, "mean_absolute_difference_as_percent_of_the_mean_size": 2.9, "mean_absolute_difference_in_changes_between_members_as_percent_of_their_mean_size": 1.9}, "RPBE against r²SCAN+rVV10": {"on_each_member's_sign": {"agree": 2, "disagree": 0}, "on_each_pair's_order": {"agree": 0, "disagree": 0, "too_close_to_tell": 1}, "mean_difference": 0.91, "mean_absolute_difference_as_percent_of_the_mean_size": 75.8, "mean_absolute_difference_in_changes_between_members_as_percent_of_their_mean_size": 103.7}, "ωB97M-V on a cluster against r²SCAN+rVV10": {"on_each_member's_sign": {"agree": 2, "disagree": 0}, "on_each_pair's_order": {"agree": 1, "disagree": 0}, "mean_difference": 0.03, "mean_absolute_difference_as_percent_of_the_mean_size": 2.5, "mean_absolute_difference_in_changes_between_members_as_percent_of_their_mean_size": 0.0}}}, {"quantity": "the reaction energy, in eV", "methods_and_checks": ["Plane-wave PAW DFT on slabs in VASP 6.6.1, with no zero-point terms. A learned potential proposed the structures, r²SCAN+rVV10 converged them, and any other method is a single point on those. Where 17 saddles from the same search were set against experiments, mostly for small molecules on silicon and metals, r²SCAN+rVV10's energy from the gas was off by 0.38 eV on average (70% of their mean size), and too low in 16. Against seven measured activation energies of eliminations from silanes, halodisilanes and germanes in the gas, r²SCAN+rVV10 with zero-point terms was off by 0.18 eV on average (8%), and missed our mark on the changes between like reactions (0.28 eV off, or about 100% of their mean size). On those molecules ωB97M-V (7%) and CCSD(T) (5%) met our marks. The highest step of one atom's removal didn't predict the measured activation energies of eight whole etches of Si and SiO₂, and missed our mark. Three of those, all by halogens or their atoms, had a stage for which no path to a stable product was found, and the other five were off by 0.8 eV on average (about 80%). These checks, and any counts of repeated searches, are from calculations in our DFT code, another code. The quickest 26 of 28 steps that were searched afresh in both codes had the same sort of outcome, though in one a search found only a part of the path. Their r²SCAN+rVV10 barriers and other energies differed by a mean 0.018 eV (under 2%), and by at most 0.05 eV but for two reaction energies (0.13 and 0.28 eV), whose searches probably found different products. The other 2 weren't compared. RPBE has no dispersion term, so can put a state that dispersion binds, as it does a large adsorbed molecule, far too high. The methods' agreement is therefore also counted without it. A value “on a cluster” is a hybrid's on the slab, corrected to the named method on a cluster that is cut from it, and so isn't independent of that hybrid's."], "members": [{"member": "HCOOH", "note": "Its own record lists a doubt. It's to the lowest product found, which is at another bond or site than the path. The path's own is +0.35 eV in r²SCAN+rVV10.", "r²SCAN+rVV10": -1.06, "HSE06-D3(BJ)": -0.98, "rev-vdW-DF2": -0.94, "RPBE": -0.32}, {"member": "H₃PO₄", "note": "Its own record lists a doubt. It's to the lowest product found, which is at another bond or site than the path. The path's own is -1.39 eV in r²SCAN+rVV10. ", "r²SCAN+rVV10": -2.02, "HSE06-D3(BJ)": -2.07, "rev-vdW-DF2": -1.94, "RPBE": -1.19}], "agreement": {"margin": 0.03, "all methods but RPBE": {"on_each_member's_sign": {"agree": 2, "disagree": 0}, "on_each_pair's_order": {"agree": 1, "disagree": 0}}, "all methods": {"on_each_member's_sign": {"agree": 2, "disagree": 0}, "on_each_pair's_order": {"agree": 1, "disagree": 0}}, "HSE06-D3(BJ) against r²SCAN+rVV10": {"on_each_member's_sign": {"agree": 2, "disagree": 0}, "on_each_pair's_order": {"agree": 1, "disagree": 0}, "mean_difference": 0.015, "mean_absolute_difference_as_percent_of_the_mean_size": 4.2, "mean_absolute_difference_in_changes_between_members_as_percent_of_their_mean_size": 13.5}, "rev-vdW-DF2 against r²SCAN+rVV10": {"on_each_member's_sign": {"agree": 2, "disagree": 0}, "on_each_pair's_order": {"agree": 1, "disagree": 0}, "mean_difference": 0.1, "mean_absolute_difference_as_percent_of_the_mean_size": 6.5, "mean_absolute_difference_in_changes_between_members_as_percent_of_their_mean_size": 4.2}, "RPBE against r²SCAN+rVV10": {"on_each_member's_sign": {"agree": 2, "disagree": 0}, "on_each_pair's_order": {"agree": 1, "disagree": 0}, "mean_difference": 0.785, "mean_absolute_difference_as_percent_of_the_mean_size": 51.0, "mean_absolute_difference_in_changes_between_members_as_percent_of_their_mean_size": 9.4}}}]}